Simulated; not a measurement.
{"formula": "ErOsB4", "space_group": "Pbam", "property": "optical response and colour of a metal", "method": {"name": "r²SCAN", "program": "our DFT code", "known_error": "In our tests on 21 metals, its reflectance near 633 nm missed the measured one by 4 percentage points in the median, but by 19 to 28 in copper, TiN and AuAl₂, and in an earlier test by 38 in VN."}, "notes": ["The spectrum is that of independent particles, without local fields or spin–orbit coupling. The free electrons' damping isn't calculated, but taken as 0.1 eV. The transitions between bands are smeared by 0.1 eV, and their lifetimes, which would smooth peaks and dips, are left out.", "A reflectance is a flat surface's at normal incidence, and the colour is that of its mirror reflection in daylight. They and ε are means over polarisations. The film is free-standing and has that mean ε, and the sunlight is AM1.5G. The sphere is far smaller than the wavelength, and a value for a range is a mean over photon energy. The dip is the lowest clear local minimum from 390 to 750 nm, and its place is only rough.", "The 4f electrons of Er are held in the core, so every transition from or to them is missing.", "The lowest plasmon is taken as the first energy at which ε₁ rises through zero with an ε₂ under 2, or under 5 if that zero is sharp. The strongest peak of energy loss can lie far higher. Over 8 eV ε₁ often grazes zero, so the plasmon can be many eV wide, and another zero could have counted. Its energy hasn't been tested against measurement.", "The remaining notes are on the crystal's structure and ground state.", "Er is calculated as trivalent, with its 4f electrons held in the core, so their moment and levels are left out. Its PAW file is pslibrary's, regenerated with an added f projector that was set by agreement with VASP.", "The ground state's values with spin–orbit coupling are our DFT code's without it, plus the changes that VASP finds in r²SCAN, since our DFT code can't add it with our PAW files that hold 4f electrons in the core."], "structure": {"cell": {"a": 5.925, "b": 11.461, "c": 3.547}, "sites": [["Er", "4g", 0.1284, 0.1501, 0], ["Os", "4g", 0.1416, 0.4063, 0], ["B", "4h", 0.0246, 0.6917, 0.5], ["B", "4h", 0.1127, 0.547, 0.5], ["B", "4h", 0.136, 0.9702, 0.5], ["B", "4h", 0.2099, 0.8142, 0.5]], "relaxed_in": "r²SCAN", "starting_structure": "a calculated one from the Materials Project"}, "values": {"unscreened_plasma_energy_of_free_electrons_eV": 3.0, "least_unscreened_plasma_energy_over_polarisations_eV": 2.7, "polarisation_of_plasmon_and_onset": "along a", "lowest_plasmon_eV": 21.94, "interband_onset_eV": null, "reflectance_percent": {"450 nm": 41, "550 nm": 39, "633 nm": 38, "650 nm": 38}, "permittivity_at_633_nm": {"ε1": 9.2, "ε2": 11}, "dip_in_reflectance": {"wavelength_nm": 690, "reflectance_percent": 37}, "interband_ε2": {"0.5 eV": 34, "0.75 eV": 23, "1 eV": 18, "1.25 eV": 17, "1.5 eV": 14, "2 eV": 11, "3 eV": 13, "5 eV": 12}, "colour_CIELAB": {"L*": 69, "a*": 1, "b*": -2, "C*": 2}, "sunlight_absorbed_by_an_opaque_piece_percent": 55, "daylight_through_a_10_nm_film_percent": 34, "width_of_hyperbolic_range_eV": 0.0, "absorption_of_a_small_sphere_in_water_um2_per_um3": {"400 to 700 nm": 11, "700 to 1350 nm": 6.8}, "mean_interband_ε2_from_800_to_2500_nm": 20}, "ground_state": {"method": "r²SCAN", "program": "our DFT code", "energy_above_hull_meV_per_atom": 0, "magnetic_order_without_4f_moments": "none"}, "notes_on_the_results": {"notes": ["The free electrons' plasma energy is 3.00 eV (3.1 along a, 3.1 along b and 2.7 along c). The plasmon is given for light polarised along a, where the crystal conducts best. That polarisation's ε₁ first rises through zero at 0.74 eV, but with an ε₂ of 22 that is too damped to count as a plasmon. The lowest zero that is sharp, or has little loss, is the plasmon at 21.94 eV.", "Up to 8 eV, the mean ε₂ of the transitions between bands has a local peak of 13 at 3.4 eV. For light polarised along a, the ε₂ of the transitions between bands is already over 1 at 0.3 eV, the lowest energy that is looked at, so no onset is given. A clear window, in which it stays under 1 just above the plasmon, is looked for only where the plasmon lies under 5 eV.", "At 633 nm, depending on the polarisation, it reflects 35% along a, 36% along b and 44% along c, a contrast of 8 points by the unrounded values.", "Between 0.5 and 5 eV, a small sphere of it in water absorbs with its most prominent peak at 1.64 eV, where its cross-section for each volume is 10 μm² per μm³ and ε is 2.2 + 11i for the polarisation that absorbs most. By 5 eV that cross-section has risen further, to 35. The sphere's plasmon needs ε₁ near −3.5 and a small ε₂.", "From 5.96 eV to 8 eV, the highest that is looked at, ε₁ is negative for one polarisation and positive for another, and that is the widest of several such stretches. But to count as hyperbolic it has to be larger in size than ε₂ in both, and no such range is 0.05 eV wide. Within that stretch it comes nearest at 6.32 eV, where ε is 1.9 + 7.2i along a, 3.0 + 6.9i along b and −2.3 + 10i along c."]}, "run_times": {"this_property": ["Our DFT code, r²SCAN single point with independent-particle optics (24 atoms, 252 k-points, 122 empty bands): 12 min on 16 vCPUs (AMD EPYC)."]}}